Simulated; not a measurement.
{"material": "amorphous SiO₂/largely crystalline HfO₂ with an oxide layer of Ba", "family": "dipole layers between amorphous silica and largely crystalline hafnia", "design": {"dopant": "Ba", "codopant": null, "share": 50}, "added_cations_1e14_per_cm2": {"Ba": 7.26}, "method": "Learned potentials made this structure. NEP89 quenched the two films, and PET-MAD relaxed them, and then, with every mass set to 25 u, melted the middle of the stack at 5000 K, held it at 3200 K for 4.5 ps, cooled it to 1400 K in 9 ps and then to 100 K, and relaxed it. r²SCAN at 500 eV (PAW, Γ point, dipole correction) then relaxed it for up to 12 steps, towards 0.12 eV/Å. Atoms tagged 0 stayed where the potentials put them, and those tagged 2 moved as one body. The undoped stacks' and crystalline oxides' values were calculated beforehand in the DFT code, with the same PAW files. A threshold shift is the vacuum step of a blank, which is the same stack with a layer of HfO₂, less this stack's.", "check_against_measurements": "This method missed its check: for six elements, differences between mean shifts were 0.32 V off, where 0.25 was allowed and predicting no change gives 0.44. That supports a large change's direction, and not its size. The other quantities are unchecked. No measured shift was compared for Ba.", "limits": "There is no silicon channel, gate metal or fixed charge, and the layer was put at the interface by hand. The potentials have no explicit long-range electrostatics. PET-MAD's energies favour large dipoles more than r²SCAN's do, so it probably exaggerates differences between layers. The slab's free faces can set its gap. The melt's height is fixed by an assumed volume for each oxide, which the added thickness mostly repeats.", "note": "This is one small glass. Its step scatters from glass to glass by 0.6 to 1.2 V, depending on the layer, so only the mean of many is a prediction. A state's shares are as the DFT code divides it among the atoms, and another division would give other shares.", "zero_of_the_shifts": "The blank only adds HfO₂ to HfO₂, which should shift nothing, yet its vacuum step lies 0.26 ± 0.05 V from that of the stack with no layer, for an unknown cause. So the zero of these shifts is unsure by about that much, and those from the blank were mostly more negative than the measured ones.", "threshold_shift_of_all_cells_V": {"mean": -1.329, "standard_error": 0.079, "cells": 126, "mean_from_the_stack_with_no_layer": -1.066}, "r2SCAN": {"vacuum_step_hafnia_less_silica_eV": 0.987, "slab_gap_eV": 2.835, "highest_filled_state_shares": {"Si": 0.0, "O": 0.94, "Hf": 0.05, "Ba": 0.0}, "lowest_empty_state_shares": {"Si": 0.39, "O": 0.6, "Hf": 0.0, "Ba": 0.02}, "threshold_shift_V": -1.608, "largest_force_left_eV_per_angstrom": 0.574, "dopants": {"Ba": {"effective_coordination_number": 5.56, "oxygen_bond_angstrom": 2.694, "share_of_its_oxygens_on_Si": 0.59, "share_of_its_oxygens_on_Hf": 0.41}}, "Si_O_Si_bridges": 45, "oxygens_on_one_Si": 7, "O_O_bonds": 0}, "structure_from_the_learned_potentials": {"cell_angstrom": [10.5, 10.5, 30.0], "elements": "Si O O Si Si O O O O Si O O O Si O Si O Si O O O O Si O Si Si Si Si O O Si O O O Si Si Si Si O O O O Si O O O Si O O O O O O O O Si O O O O O O O O O Si O Si O Si O Si O O O Hf O O Hf O Hf Hf Hf O O Hf Hf O Hf O O O Hf O Hf O O O O O Hf Hf O O Hf O Hf O O O O O O Hf Hf O O Hf O O O O O Hf O Hf O O O Hf O Hf O O O Hf Hf O O Hf O O O O O O Ba Ba Ba O Ba O Ba Ba O Ba O Ba O O", "tags": "0111101011101010110111000111001100110100100001010011111111011110001000012122112121212112222112111121222122111121111221221211222222122112121121211111111111111111", "positions_angstrom": [[6.169, 8.598, 8.62], [8.917, 1.359, 13.221], [9.68, 3.133, 9.885], [10.063, 9.875, 11.027], [6.883, 6.823, 12.332], [3.147, 6.063, 6.861], [1.586, 7.057, 11.941], [7.966, 6.501, 6.117], [5.394, 8.399, 9.953], [8.091, 10.41, 13.154], [7.692, 6.684, 13.646], [3.481, 0.656, 8.28], [6.982, 2.617, 11.981], [1.668, 5.991, 7.551], [5.75, 8.041, 12.452], [1.436, 3.488, 6.251], [2.228, 7.837, 14.451], [5.9, 1.329, 11.867], [7.749, 8.847, 8.811], [1.237, 5.315, 13.987], [5.401, 1.235, 10.285], [1.091, 10.154, 11.389], [9.06, 3.06, 6.597], [9.16, 4.525, 7.242], [2.323, 1.757, 8.468], [10.389, 3.869, 11.212], [4.178, 5.356, 11.827], [1.587, 6.15, 10.594], [2.502, 4.258, 5.238], [5.231, 5.897, 5.46], [8.666, 7.754, 9.623], [5.904, 5.524, 11.882], [0.892, 1.212, 8.99], [1.892, 6.64, 9.03], [4.597, 8.224, 11.306], [8.176, 2.819, 13.134], [6.396, 6.218, 6.604], [2.511, 0.145, 12.019], [6.425, 4.864, 7.542], [9.197, 1.808, 7.631], [7.698, 9.96, 14.622], [5.918, 7.503, 7.46], [6.14, 3.351, 6.965], [2.119, 2.193, 6.916], [5.834, 2.175, 8.034], [2.878, 3.002, 9.33], [3.899, 4.96, 5.888], [2.382, 0.392, 13.593], [10.445, 3.09, 5.657], [4.702, 3.563, 6.216], [3.633, 9.44, 11.726], [2.952, 1.472, 11.239], [0.132, 5.359, 10.628], [9.207, 3.853, 12.32], [3.948, 6.798, 10.993], [2.797, 3.117, 10.973], [2.655, 4.929, 10.865], [9.314, 0.567, 10.148], [7.493, 2.953, 6.082], [3.613, 5.787, 13.296], [7.788, 6.981, 10.814], [9.974, 8.494, 10.175], [4.953, 1.351, 13.134], [9.209, 6.753, 8.448], [0.376, 6.528, 6.63], [5.028, 0.92, 8.699], [9.276, 9.531, 12.421], [9.854, 1.72, 9.113], [5.696, 10.062, 8.199], [9.309, 6.097, 7.0], [1.32, 4.409, 7.611], [2.101, 6.554, 13.488], [7.313, 10.123, 22.944], [7.663, 8.908, 18.819], [2.059, 2.388, 24.709], [5.563, 3.759, 23.234], [5.314, 6.892, 20.206], [0.19, 8.378, 18.815], [3.815, 6.343, 24.337], [2.024, 8.841, 21.181], [2.063, 3.758, 23.236], [3.966, 0.338, 18.161], [9.062, 9.01, 23.237], [7.375, 3.602, 18.957], [5.565, 5.198, 24.76], [7.163, 2.306, 20.506], [0.602, 7.559, 20.567], [7.311, 7.598, 22.753], [0.315, 6.344, 24.337], [0.31, 7.596, 22.752], [9.062, 7.639, 24.71], [5.663, 9.136, 21.164], [1.06, 1.486, 17.695], [5.564, 10.448, 24.76], [1.985, 4.774, 19.262], [7.834, 3.298, 14.589], [9.06, 5.614, 17.452], [9.002, 3.498, 21.08], [2.06, 7.638, 24.712], [0.642, 0.613, 19.638], [2.062, 9.008, 23.238], [7.314, 6.344, 24.336], [3.807, 7.596, 22.753], [5.643, 1.558, 19.391], [0.313, 1.095, 24.334], [0.313, 10.122, 22.946], [0.08, 2.188, 20.665], [7.697, 6.046, 19.994], [2.853, 2.114, 18.52], [4.096, 8.848, 18.474], [0.309, 2.346, 22.75], [1.778, 5.074, 17.406], [0.134, 3.215, 18.868], [9.074, 4.817, 19.197], [7.18, 7.931, 20.517], [9.063, 10.448, 24.76], [3.806, 2.346, 22.751], [5.748, 5.162, 19.289], [0.314, 4.874, 22.947], [2.063, 10.447, 24.761], [1.953, 3.226, 20.975], [5.56, 2.389, 24.706], [2.451, 6.755, 19.774], [3.884, 8.441, 20.404], [2.066, 5.196, 24.762], [3.813, 1.095, 24.335], [9.06, 2.389, 24.706], [3.813, 4.873, 22.947], [5.56, 7.639, 24.708], [9.063, 3.76, 23.234], [0.195, 5.627, 20.136], [7.314, 1.096, 24.333], [3.812, 10.122, 22.947], [3.622, 0.317, 20.262], [3.936, 4.268, 19.449], [5.562, 9.01, 23.236], [3.878, 2.311, 20.455], [7.308, 2.348, 22.75], [5.59, 3.484, 21.158], [9.422, 9.913, 19.128], [9.064, 5.198, 24.76], [9.167, 8.649, 21.032], [7.314, 4.875, 22.944], [0.964, 2.179, 15.843], [5.755, 5.787, 17.521], [4.212, 3.641, 11.757], [10.164, 4.415, 15.569], [7.413, 7.22, 16.451], [7.3, 1.675, 16.663], [6.895, 0.03, 12.059], [4.707, 9.713, 14.481], [2.218, 10.428, 17.108], [0.389, 10.136, 14.89], [7.241, 4.326, 10.09], [8.71, 1.007, 20.297], [3.053, 2.899, 14.475], [5.06, 0.663, 16.546], [2.252, 7.557, 17.155], [1.228, 3.109, 11.658], [9.696, 0.42, 17.388]]}, "structure_after_r2SCAN": {"cell_angstrom": [10.5, 10.5, 30.0], "elements": "Si O O Si Si O O O O Si O O O Si O Si O Si O O O O Si O Si Si Si Si O O Si O O O Si Si Si Si O O O O Si O O O Si O O O O O O O O Si O O O O O O O O O Si O Si O Si O Si O O O Hf O O Hf O Hf Hf Hf O O Hf Hf O Hf O O O Hf O Hf O O O O O Hf Hf O O Hf O Hf O O O O O O Hf Hf O O Hf O O O O O Hf O Hf O O O Hf O Hf O O O Hf Hf O O Hf O O O O O O Ba Ba Ba O Ba O Ba Ba O Ba O Ba O O", "tags": "0111101011101010110111000111001100110100100001010011111111011110001000012122112121212112222112111121222122111121111221221211222222122112121121211111111111111111", "positions_angstrom": [[6.169, 8.598, 8.62], [8.798, 1.369, 13.23], [9.603, 3.143, 9.822], [10.091, 9.863, 10.972], [6.862, 6.79, 12.239], [3.147, 6.063, 6.861], [1.472, 6.983, 11.979], [7.966, 6.501, 6.117], [5.313, 8.228, 9.854], [8.05, 10.382, 13.023], [7.68, 6.509, 13.525], [3.481, 0.656, 8.28], [6.91, 2.614, 11.957], [1.668, 5.991, 7.551], [5.767, 8.023, 12.359], [1.436, 3.488, 6.251], [2.536, 7.841, 14.297], [5.872, 1.283, 11.841], [7.749, 8.847, 8.811], [1.047, 5.736, 14.385], [5.367, 1.261, 10.259], [1.116, 10.106, 11.343], [9.06, 3.06, 6.597], [9.16, 4.525, 7.242], [2.323, 1.757, 8.468], [10.33, 3.858, 11.135], [4.112, 5.281, 11.844], [1.559, 6.12, 10.59], [2.502, 4.258, 5.238], [5.231, 5.897, 5.46], [8.656, 7.74, 9.613], [5.828, 5.521, 11.856], [0.892, 1.212, 8.99], [1.892, 6.64, 9.03], [4.572, 8.181, 11.257], [8.091, 2.841, 13.085], [6.396, 6.218, 6.604], [2.542, 0.12, 12.007], [6.425, 4.864, 7.542], [9.197, 1.808, 7.631], [7.571, 9.85, 14.415], [5.918, 7.503, 7.46], [6.14, 3.351, 6.965], [2.119, 2.193, 6.916], [5.834, 2.175, 8.034], [2.862, 3.003, 9.318], [3.899, 4.96, 5.888], [2.44, 0.211, 13.577], [10.445, 3.09, 5.657], [4.702, 3.563, 6.216], [3.641, 9.436, 11.562], [2.924, 1.457, 11.221], [0.095, 5.346, 10.563], [9.163, 3.828, 12.261], [3.824, 6.774, 11.082], [2.771, 3.086, 10.974], [2.587, 4.881, 10.878], [9.323, 0.558, 10.123], [7.493, 2.953, 6.082], [3.458, 5.574, 13.313], [7.758, 6.938, 10.747], [9.983, 8.482, 10.123], [5.003, 1.221, 13.143], [9.209, 6.753, 8.448], [0.376, 6.528, 6.63], [5.028, 0.92, 8.699], [9.287, 9.537, 12.344], [9.854, 1.72, 9.113], [5.696, 10.062, 8.199], [9.309, 6.097, 7.0], [1.32, 4.409, 7.611], [2.087, 6.537, 13.513], [7.297, 9.027, 22.649], [7.617, 7.78, 18.524], [2.043, 1.291, 24.414], [5.547, 2.663, 22.939], [5.318, 5.73, 19.714], [0.154, 7.315, 18.504], [3.799, 5.246, 24.042], [2.029, 7.727, 20.87], [2.047, 2.661, 22.941], [3.989, -0.626, 18.06], [9.046, 7.913, 22.942], [7.397, 2.411, 18.74], [5.55, 4.101, 24.465], [7.15, 1.147, 20.303], [0.547, 6.508, 20.272], [7.296, 6.501, 22.458], [0.299, 5.248, 24.042], [0.294, 6.5, 22.457], [9.047, 6.542, 24.415], [5.61, 7.946, 20.849], [1.037, 0.414, 17.504], [5.549, 9.351, 24.464], [1.959, 3.696, 18.969], [7.748, 3.386, 14.512], [9.126, 4.16, 17.084], [9.002, 2.391, 20.804], [2.044, 6.541, 24.417], [0.603, -0.505, 19.387], [2.046, 7.912, 22.943], [7.299, 5.248, 24.041], [3.792, 6.5, 22.458], [5.602, 0.44, 19.309], [0.297, -0.002, 24.039], [0.297, 9.026, 22.651], [0.066, 1.064, 20.422], [7.679, 4.934, 19.554], [2.827, 1.221, 18.239], [4.086, 7.871, 18.241], [0.293, 1.25, 22.455], [1.939, 4.031, 17.078], [0.187, 2.136, 18.665], [9.088, 3.635, 18.938], [7.166, 6.794, 20.176], [9.047, 9.351, 24.465], [3.79, 1.25, 22.456], [5.765, 3.893, 19.003], [0.299, 3.777, 22.652], [2.048, 9.35, 24.466], [1.909, 2.21, 20.735], [5.544, 1.293, 24.41], [2.424, 5.67, 19.442], [3.86, 7.172, 20.089], [2.05, 4.1, 24.467], [3.797, -0.001, 24.04], [9.044, 1.293, 24.411], [3.797, 3.776, 22.652], [5.545, 6.542, 24.413], [9.047, 2.664, 22.939], [0.167, 4.588, 19.8], [7.298, -0.001, 24.038], [3.796, 9.026, 22.652], [3.436, -0.551, 20.027], [3.886, 3.258, 19.254], [5.546, 7.914, 22.941], [3.823, 1.336, 20.279], [7.292, 1.252, 22.455], [5.624, 2.496, 20.853], [9.341, 8.829, 18.781], [9.048, 4.101, 24.465], [9.14, 7.541, 20.72], [7.298, 3.778, 22.649], [0.959, 1.319, 15.782], [5.663, 4.028, 17.082], [4.26, 3.616, 11.587], [10.603, 3.581, 15.147], [7.336, 5.564, 15.98], [7.467, 1.16, 16.391], [6.947, 0.034, 11.836], [4.714, 9.46, 14.425], [2.305, 9.49, 16.881], [0.474, 9.489, 14.598], [7.057, 4.238, 10.096], [8.696, -0.114, 20.03], [3.641, 2.287, 15.76], [5.069, 0.21, 16.558], [2.122, 6.718, 16.848], [1.148, 3.068, 11.574], [9.684, -0.616, 17.108]]}, "run_times": ["melt and quench of 2 cells with the learned potential PET-MAD, 64 runs (160 atoms): 2,282 to 7,462 s each on 4 vCPUs (AMD EPYC, Intel Xeon).", "r²SCAN relaxation, 126 runs (160 atoms): 100 to 864 s each on 16 vCPUs (AMD EPYC, Intel Xeon).", "HSE06 single point, 4 runs (160 atoms): 441 to 710 s each on 16 vCPUs (AMD EPYC, Intel Xeon)."]}